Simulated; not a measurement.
{"formula": "Hf4VZn3", "space_group": "P4/mmm", "property": "relaxed structure and formation energy", "method": {"name": "r²SCAN", "program": "dft", "known_error": "On magnetic metals in our tests, it missed measured formation enthalpies by 0.08 eV per atom and volumes by 2% on average. Its competing phases and elements may have used any of our builds. Put on one zero, their energies agreed within 0.13 meV per atom in nine of ten, but about one magnetic run in fifty ended in another state."}, "notes": ["A learned potential took the relaxation's first steps, and DFT finished it. No distortion of lower symmetry was looked for, except any that an order of spins or orbitals brings, so the crystal may be unstable against one.", "The values with spin–orbit coupling rest on a further run, with no atom moved and the spins started along c. All the others leave it out.", "The hull is built from a list of measured and predicted phases of these elements, in the same method. Most of those were relaxed by a learned potential and then loosely by DFT, which in a few left the potential's cell as it was.", "In our tests the cohesive energies of 22 transition metals missed by 0.4 eV per atom on average, and a compound carries its elements' errors in proportion.", "The states at the Fermi level are averaged over about 0.1 eV.", "A label such as Hf1 counts that element's sites, in the structure's order.", "The formation energy is relative to hcp Hf, bcc V and hcp Zn.", "Our list of phases has no other structure of this formula, so none was compared.", "r²SCAN can give a metal moments that are too large, or that the real one lacks, and can choose the wrong order."], "values": {"formation_energy_eV_per_atom": -0.202, "energy_above_hull_meV_per_atom": 0, "cohesive_energy_eV_per_atom": 4.52, "band_gap_eV": 0.0, "states_at_fermi_level_per_eV_per_atom": 0.3, "unenhanced_sommerfeld_coefficient_mJ_per_K2_per_mol_of_atoms": 0.72, "density_g_per_cm3": 11.11, "volume_Å3_per_atom": 17.95, "magnetic_order": "antiferromagnetic", "kind_of_order_is_decided_in_this_method": true, "net_moment_μB_per_formula_unit": 0.0, "formation_energy_with_spin_orbit_eV_per_atom": -0.205, "band_gap_with_spin_orbit_eV": 0.0, "states_at_fermi_level_with_spin_orbit_per_eV_per_atom": 0.31, "dimensions_of_bonding": 3, "is_polar": false, "nearest_neighbours_Å": {"Hf–Zn": 2.85, "Hf–V": 2.87}, "neighbours": {"Hf1": "4 Zn at 2.86 Å, 4 V at 2.87 Å and 6 Hf (1 at 3.29, 4 at 3.30 and 1 at 3.35 Å)", "Hf2": "8 Zn at 2.85 Å and 6 Hf (1 at 3.26, 1 at 3.29 and 4 at 3.30 Å)", "V": "8 Hf at 2.87 Å, 4 V at 3.30 Å and 2 Zn at 3.33 Å", "Zn1": "8 Hf at 2.85 Å and 6 Zn (2 at 3.27 and 4 at 3.30 Å)", "Zn2": "8 Hf (4 at 2.85 and 4 at 2.86 Å), 5 Zn (1 at 3.27 and 4 at 3.30 Å) and 1 V at 3.33 Å"}, "lowest_mixture_of_other_formulas": [{"formula": "Hf2Zn", "space_group": "I4/mmm", "share_of_atoms": 0.469, "formation_energy_eV_per_atom": -0.202, "structure_is_from": "the Materials Project"}, {"formula": "Hf6Zn7", "space_group": "R-3m", "share_of_atoms": 0.406, "formation_energy_eV_per_atom": -0.256, "structure_is_from": "OQMD"}, {"formula": "V", "share_of_atoms": 0.125}], "energy_above_that_mixture_meV_per_atom": -3}, "structure": {"cell": {"a": 3.3, "c": 13.185}, "sites": [["Hf", "2g", 0, 0, 0.1272], ["Hf", "2g", 0, 0, 0.3764], ["V", "1c", 0.5, 0.5, 0], ["Zn", "1d", 0.5, 0.5, 0.5], ["Zn", "2h", 0.5, 0.5, 0.2522]], "relaxed_in": "r²SCAN", "before_relaxation": {"source": "a calculated one from the Alexandria database", "space_group": "P4/mmm", "cell": {"a": 3.305, "c": 13.257}, "sites": [["Hf", "2g", 0, 0, 0.1212], ["Hf", "2g", 0, 0, 0.3746], ["V", "1c", 0.5, 0.5, 0], ["Zn", "1d", 0.5, 0.5, 0.5], ["Zn", "2h", 0.5, 0.5, 0.2499]]}}, "run_times": {"relaxation_and_ground_state": ["The learned potential PET-OMat, first guess at the structure, which DFT may not use (8 atoms): 10 s on 4 vCPUs (AMD EPYC).", "r²SCAN single point, 8 runs: from 13 s (8 atoms, 288 k-points, light settings) to 52 s (8 atoms, 676 k-points, spin-polarised) on 4 vCPUs (AMD EPYC), summing to 4.2 min.", "r²SCAN single point, 6 runs (spin-polarised): from 16 s (16 atoms, 144 k-points, light settings) to 68 s (32 atoms, 256 k-points) on 16 vCPUs (AMD EPYC), summing to 3.2 min.", "r²SCAN relaxation, 3 runs (spin-polarised, 5 steps): from 12 s (8 atoms, 256 k-points) to 72 s (32 atoms, 81 k-points) on 16 vCPUs (AMD EPYC), summing to 2.0 min.", "r²SCAN single point with band energies (16 atoms, 512 k-points, bands at 102 k-points, spin-polarised): 46 s on 16 vCPUs (AMD EPYC).", "r²SCAN single point with density of states (16 atoms, 72 k-points, 576-point k-mesh for the density of states, spin-polarised): 29 s on 16 vCPUs (AMD EPYC).", "r²SCAN+SOC single point with density of states (16 atoms, 72 k-points, 576-point k-mesh for the density of states): 59 s on 16 vCPUs (AMD EPYC).", "Together these used 2.3 vCPU-hours."]}}